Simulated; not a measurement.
{"formula": "Ag2InGaTe4", "space_group": "I-4", "property": "point defect", "of": {"defect": "Eu on Ag's site", "site": ["Ag", "2c", 0, 0.5, 0.25]}, "method": {"name": "r²SCAN+rVV10 supercell at one k-point, searched from several starting structures in PBEsol, corrected for its size, and set against HSE06's band edges", "program": "VASP 6.6.1, with our DFT code for the band edges and the permittivity, and pydefect 0.10.1 for the correction", "known_error": "Levels of a 4f shell weren't checked against measurement, but in r²SCAN Eu's lay 1.1 and 2.9 eV nearer the valence band, in two crystals, than an empirical model of spectra puts them; formation energies were 0.5 eV off for Schottky and Frenkel pairs, nearly all in halides, and a like calculation of neutral oxygen vacancies was 0.8 eV off."}, "notes": ["Charges from +2 to 0 were calculated, in a supercell of 48 atoms whose images lie 11.9 Å apart. There, at one mean-value k-point, away from Γ, VASP relaxed eleven defect structures with PBEsol, and then, with r²SCAN+rVV10, the best at each charge that the defect held. A relaxation stops, often at its first step in the second functional, once it is predicted to gain under 4 meV more in the first or 8 meV in the second, and that gain is counted. One that runs out of steps may have up to 50 meV left. The size correction (after Kumagai and Oba) uses a static permittivity of 11.9 to 12.5 by axis. Of two sites it is on the one that is lowest at a charge of +2, by 0.14 eV in PBEsol. Its other charges were started only there, and on another site its levels may differ.", "Where Eu has a partly filled d or f shell, its levels are less sure, since r²SCAN misplaces such a shell. Spin–orbit coupling is left out, though it is strong in the f shell of Eu.", "The remaining notes are on the crystal's structure and ground state.", "r²SCAN+rVV10 puts Cu's and Ag's filled d levels too high, so such a compound's gap is typically 0.6 to 1.1 eV too narrow, and can close.", "With spin–orbit coupling a gap in r²SCAN+rVV10 is usually too narrow, so it needn't be nearer the real one than the gap without."], "caution": "Some of these results are doubtful; see the notes after them.", "values": {"host_band_gap_eV": 1.13, "stable_charges": [1, 0], "further_charges_may_be_stable": true, "transition_levels": [{"charges": "+1/0", "above_valence_band_eV": null, "below_conduction_band_eV": null}], "formation_energy_with_fermi_level_at_valence_band_top_eV": {"+2": 1.11, "+1": 0.8, "0": null}, "formation_energy_with_fermi_level_in_mid_gap_eV": 1.36, "growth_for_these_energies": {"favours_the_defect": "most", "chemical_potentials_from_elements_at_0_K_eV": {"Eu": -3.61, "Ag": -0.04}, "in_equilibrium_with": ["solid AgGaTe₂ from the Materials Project", "solid EuTe from the Materials Project", "solid GaTe from the Materials Project"]}, "unpaired_electrons": {"+1": 7}}, "structure": {"cell": {"a": 6.398, "c": 12.418}, "sites": [["Ag", "2a", 0, 0, 0], ["Ag", "2c", 0, 0.5, 0.25], ["In", "2b", 0, 0, 0.5], ["Ga", "2d", 0, 0.5, 0.75], ["Te", "8g", 0.2373, 0.2573, 0.8697]], "relaxed_in": "r²SCAN+rVV10", "starting_structure": "a calculated one from the Materials Project"}, "ground_state": {"method": "r²SCAN+rVV10", "program": "our DFT code", "energy_above_hull_meV_per_atom": 2, "magnetic_order": "none"}, "notes_on_the_results": {"notes": ["Aligned by the mean electrostatic potential, HSE06's valence-band top lies 0.27 eV below r²SCAN+rVV10's, and its conduction-band bottom 0.20 eV above r²SCAN+rVV10's, whose gap is 0.67 eV with the supercell's settings. These values leave out spin–orbit coupling, which narrows the ground state's gap by 0.19 eV. Unless it is said below, a deep level stays put while those edges move, so its depth changes by that edge's shift.", "The level (+1/0) isn't given: a further electron may well be held like the one before it, but this method can't show how deeply. It isn't known whether the defect can turn negative.", "At a charge of +1, with seven unpaired electrons and 99% of the atoms' spin on one Eu, it has 4 Te at 3.07 to 3.10 Å, where Ag had 4 Te at 2.78 Å.", "These energies put the crystal 2 meV per atom above its competing phases of other formulas, which is within the functional's error, so it is taken as level with them, which narrows the chemical potentials' range or fixes them.", "These numbers aren't settled, and are only for information. With the Fermi level at the valence-band top, the formation energy came out at 1.92 eV or less at a charge of 0. A bound isn't a run's energy, but that of the next charge with a weakly bound carrier added.", "At a charge of +2, where it isn't stable, the last carriers may be the band's own, which only so small a cell holds near the defect. Each charge's spin was set by Hund's rule. Only the nearest neighbours are listed, so longer bonds may be left out."]}, "run_times": {"this_property": ["Our DFT code, r²SCAN single point, 2 runs (8 atoms): 10 s (36 k-points) and 18 s (144 k-points) on 4 vCPUs (AMD EPYC).", "Our DFT code, r²SCAN single point with band energies, 3 runs (8 atoms): from 9 s (75 k-points, bands at 4 k-points) to 27 s (5×5×5 k-mesh, bands at 80 k-points) on 4 vCPUs (AMD EPYC), summing to 49 s.", "Our DFT code, HSE06 single point, 2 runs (8 atoms, 75 k-points): 35 to 38 s each on 16 vCPUs (AMD EPYC).", "Our DFT code, r²SCAN DFPT Γ-point phonons, permittivity and Born charges with their ground state (8 atoms, 144 k-points, further k-points of its own for the field's response): 1.9 min on 16 vCPUs (AMD EPYC).", "pydefect, finite-size charge corrections, 8 runs: 2 to 3 s each on 4 vCPUs (AMD EPYC), summing to 22 s.", "Its runs, timed or not, include those on the perfect crystal, and any on an element, but not those behind its hull of competing phases."]}}